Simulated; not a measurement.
{"formula": "Zr5InGa2", "space_group": "I4/mcm", "property": "magnetic ordering temperature, exchange couplings and magnons", "method": {"name": "r²SCAN linear response, with a classical Monte Carlo", "program": "The DFT code and UppASD 6.0.2"}, "notes": ["The spins are turned slightly, with all the electrons free to relax, and the energy is mapped on E = −Σ J e·e over pairs of unit vectors, so a positive J favours parallel spins.", "The Curie–Weiss temperature is much rougher than an ordering temperature, and can have the wrong sign where couplings compete.", "A coupling's neighbours are the number of such pairs that an atom of its first site has, on average.", "An element's sites are numbered as they come in the structure.", "The remaining notes are on the crystal's structure and ground state.", "r²SCAN can give a metal moments that are too large, or that the real one lacks, and can choose the wrong order."], "caution": "Some of these results are doubtful; see the notes after them.", "values": {"curie_temperature_K": 216, "mean_field_temperature_K": 357, "curie_weiss_temperature_K": 355, "model_keeps_the_order": true, "magnon_bandwidth_meV": 504, "mean_spins_with_what_they_induce_μB": {"Zr1": 1.07, "Zr2": 0.61}, "chief_couplings": [{"pair": "Zr2–Zr2", "distance_Å": 3.15, "neighbours": 1, "J_meV": 30.0}, {"pair": "Zr2–Zr2", "distance_Å": 3.42, "neighbours": 1, "J_meV": 3.7}, {"pair": "Zr2–Zr2", "distance_Å": 3.56, "neighbours": 2, "J_meV": -2.4}, {"pair": "Zr2–Zr2", "distance_Å": 3.74, "neighbours": 1, "J_meV": -3.1}, {"pair": "Zr2–Zr2", "distance_Å": 3.87, "neighbours": 4, "J_meV": -3.0}, {"pair": "Zr1–Zr2", "distance_Å": 3.32, "neighbours": 8, "J_meV": 18.6}, {"pair": "Zr1–Zr2", "distance_Å": 5.25, "neighbours": 8, "J_meV": 2.9}, {"pair": "Zr1–Zr1", "distance_Å": 6.35, "neighbours": 2, "J_meV": -8.1}]}, "structure": {"cell": {"a": 7.327, "c": 12.704}, "sites": [["Zr", "4c", 0, 0, 0], ["Zr", "16l", 0.1649, 0.6649, 0.1474], ["In", "4a", 0, 0, 0.25], ["Ga", "8h", 0.369, 0.869, 0]], "relaxed_in": "r²SCAN", "starting_structure": "a calculated one from the Alexandria database"}, "ground_state": {"method": "r²SCAN", "program": "dft", "energy_above_hull_meV_per_atom": 26, "magnetic_order": "ferromagnetic"}, "notes_on_the_results": {"notes": ["In this calculation it is a metal.", "All of one atom's couplings add up to: Zr1 +164, Zr2 +63.0 meV. The model fades them out between 12 and 24 Å, and each sum is of the faded ones, though the chief couplings are given whole.", "In the model this order is stable against every small turn, so no spiral, canting or other order lies lower.", "Moments this small change their size as they turn, which the model leaves out, so the temperatures may be wrong by a factor of two or more. Couplings that oppose this order cancel 41% of those that favour it. The Monte Carlo's figure is sensitive to errors in that share.", "The magnons are from linear spin-wave theory without anisotropy, and the stiffness D of ħω = Dq² is 390 meV Å². That is an exchange stiffness A of 3.2 pJ/m. But the long waves depend too much on distant couplings for that to be given as a value. The higher magnons would be broadened by the electrons' spin flips. The model holds these small moments at a fixed size, so its magnons may be far off.", "The response is on a k-mesh of 245 points, with a smearing of 0.1 eV.", "A metal's distant couplings converge slowly. In our test on 142 metals of up to 16 atoms, by the force theorem, a k-mesh 1.5 times as fine, with the couplings faded out by 36 Å, changed the mean-field temperature by a median 1%. It changed those stiffnesses and magnon speeds that we would give as values by a median 3%, and one in ten by over 14%, and it reversed the order's stability against small turns in 9 of the metals."]}, "run_times": {"this_property": ["r²SCAN single point (16 atoms, 75 k-points, spin-polarised, light settings): 38 s on 4 vCPUs (Intel Xeon).", "r²SCAN single point with exchange couplings (16 atoms, 245 k-points, spin-polarised): 11 min on 16 vCPUs (Intel Xeon).", "UppASD, classical Heisenberg Monte Carlo temperature scan with the model's ground state and spin waves (10 spins and 8,478 couplings per cell, supercells of some thousands of spins): 6.2 min on 4 vCPUs (AMD EPYC).", "Together these used 3.4 vCPU-hours."]}}